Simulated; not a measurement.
{"formula": "Cs3Ga3V4O16", "space_group": "P-1", "property": "relaxed structure and formation energy", "method": {"name": "r²SCAN", "program": "dft", "known_error": "On oxides and halides in our tests, it missed measured formation enthalpies by 0.07 eV per atom and volumes by 1% on average. Its competing phases and elements may have used any of our builds. Put on one zero, their energies agreed within 0.13 meV per atom in nine of ten, but about one magnetic run in fifty ended in another state."}, "notes": ["A learned potential took the relaxation's first steps, and DFT finished it. No distortion of lower symmetry was looked for, except any that an order of spins or orbitals brings, so the crystal may be unstable against one.", "The hull is built from a list of measured and predicted phases of these elements, in the same method. Most of those were relaxed by a learned potential and then loosely by DFT, which in a few left the potential's cell as it was.", "In our tests the cohesive energies of 22 transition metals missed by 0.4 eV per atom on average, and a compound carries its elements' errors in proportion.", "A label such as Cs1 counts that element's sites, in the structure's order.", "The formation energy is relative to bcc Cs, α-Ga, bcc V and O₂ molecules.", "Our list of phases has no other structure of this formula, so none was compared.", "In a chromate or an alkali metal's vanadate, the gap in r²SCAN can be too wide, as four were by 15 to 23% in our tests."], "structure": {"cell": {"a": 5.042, "b": 7.418, "c": 11.678, "alpha": 102.65, "beta": 90.08, "gamma": 95.8}, "sites": [["Cs", "1a", 0, 0, 0], ["Cs", "2i", 0.1289, 0.7376, 0.4834], ["Ga", "1e", 0.5, 0.5, 0], ["Ga", "2i", 0.0074, 0.5524, 0.1313], ["V", "2i", 0.4741, 0.14, 0.7695], ["V", "2i", 0.488, 0.6761, 0.7632], ["O", "2i", 0.1797, 0.5541, 0.7477], ["O", "2i", 0.1971, 0.6214, 0.9956], ["O", "2i", 0.2081, 0.7619, 0.2366], ["O", "2i", 0.3005, 0.2894, 0.8733], ["O", "2i", 0.3159, 0.3974, 0.1344], ["O", "2i", 0.3398, 0.1067, 0.639], ["O", "2i", 0.375, 0.3576, 0.3642], ["O", "2i", 0.4657, 0.9221, 0.8143]], "relaxed_in": "r²SCAN", "before_relaxation": {"source": "a guess, made by putting other elements into another crystal's structure, and relaxing or resizing it with learned potentials", "space_group": "P-1", "cell": {"a": 5.103, "b": 7.494, "c": 11.782, "alpha": 102.54, "beta": 90.16, "gamma": 96.25}, "sites": [["Cs", "1a", 0, 0, 0], ["Cs", "2i", 0.1398, 0.7362, 0.4787], ["Ga", "1e", 0.5, 0.5, 0], ["Ga", "2i", 0.0086, 0.5509, 0.1301], ["V", "2i", 0.4735, 0.1417, 0.7734], ["V", "2i", 0.487, 0.6795, 0.7677], ["O", "2i", 0.1777, 0.5594, 0.7516], ["O", "2i", 0.1973, 0.6206, 0.9964], ["O", "2i", 0.2106, 0.7588, 0.2351], ["O", "2i", 0.3002, 0.2911, 0.8747], ["O", "2i", 0.318, 0.3947, 0.1313], ["O", "2i", 0.3386, 0.1066, 0.6425], ["O", "2i", 0.3792, 0.3573, 0.3599], ["O", "2i", 0.4713, 0.9256, 0.8185]]}}, "values": {"formation_energy_eV_per_atom": -2.423, "energy_above_hull_meV_per_atom": 0, "cohesive_energy_eV_per_atom": 5.3, "band_gap_eV": 3.19, "gap_is_direct": false, "least_direct_gap_eV": 3.25, "density_g_per_cm3": 4.18, "volume_Å3_per_atom": 16.3, "magnetic_order": "none", "dimensions_of_bonding": 3, "is_polar": false, "nearest_neighbours_Å": {"V–O": 1.62, "Ga–O": 1.86, "Cs–O": 2.95}, "neighbours": {"Cs1": "10 O at 3.06 to 3.38 Å [2 more O at 3.79 Å]", "Cs2": "9 O at 2.95 to 3.65 Å [1 more O at 4.11 Å]", "Ga1 and Ga2": "6 O at 1.86 to 2.08 Å", "V1 and V2": "4 O at 1.62 to 1.81 Å [VO₄ tetrahedron, uneven bonds]", "O1": "1 V at 1.71 Å, 1 Ga at 1.96 Å (V–O–Ga 126°) and 2 Cs at 3.34 and 3.65 Å", "O2": "3 Ga (1 at 1.86, 1 at 1.95 and 1 at 1.99 Å) and 1 Cs at 3.06 Å", "O3": "1 V at 1.70 Å, 1 Ga at 1.95 Å (V–O–Ga 131°) and 1 Cs at 2.95 Å", "O4 and O5": "1 V at 1.75 to 1.76 Å, 2 Ga at 2.03 to 2.08 Å and 1 Cs at 3.14 to 3.27 Å", "O6 and O7": "1 V at 1.62 to 1.63 Å and 3 Cs at 3.03 to 3.29 Å", "O8": "2 V at 1.80 and 1.81 Å (144° apart) and 2 Cs at 3.21 and 3.38 Å"}, "shortest_distances_of_other_pairs_Å": {"Ga–Ga": 2.93, "Ga–V": 3.27, "V–V": 3.43, "Cs–Cs": 3.73, "Cs–V": 3.79, "Cs–Ga": 3.95}, "lowest_mixture_of_other_formulas": [{"formula": "Cs3V5O14", "space_group": "P31m", "share_of_atoms": 0.423, "formation_energy_eV_per_atom": -2.556, "structure_is_by_analogy": true}, {"formula": "Ga2O3", "space_group": "C2/m", "share_of_atoms": 0.288, "formation_energy_eV_per_atom": -2.087, "structure_is_from": "the Materials Project"}, {"formula": "CsVO3", "space_group": "Pbcm", "share_of_atoms": 0.288, "formation_energy_eV_per_atom": -2.556, "structure_is_from": "the Materials Project"}], "energy_above_that_mixture_meV_per_atom": -2}, "notes_on_the_results": {"notes": ["Through its 6 O, Ga1 shares edges with 4 Ga, and corners with 4 V. Through its 6 O, Ga2 shares edges with 3 Ga, and corners with 4 V. Through its 4 O, each V shares corners with 3 Ga and 1 V (V–O–V 144°). That count leaves out Cs.", "The relaxed crystal is itself among the listed phases, one built by analogy with a form of Cs₃Mn₃V₄O₁₆.", "No moments survive from a start with parallel spins.", "The band gap is indirect, from a point near k = (−0.24, 0.02, 0.34) to the zone-boundary point k = (0, 0.5, −0.5). The least direct gap lies at a point near k = (0.25, 0.38, −0.13). Here k is in the reciprocal axes of the conventional cell."]}, "run_times": {"relaxation_and_ground_state": ["The learned potential PET-OMat, first guess at the structure, which DFT may not use (26 atoms): 14 s on 4 vCPUs (AMD EPYC).", "r²SCAN single point, 2 runs (26 atoms): 18 s (24 k-points, spin-polarised) and 29 s (120 k-points) on 16 vCPUs (Intel Xeon).", "r²SCAN relaxation (26 atoms, 24 k-points, 6 steps): 21 s on 16 vCPUs (Intel Xeon).", "r²SCAN single point with band energies, 2 runs (26 atoms, 24 k-points): 30 s (bands at 61 k-points) and 34 s (bands at 111 k-points) on 16 vCPUs (Intel Xeon).", "Together these used 36 vCPU-minutes."]}}